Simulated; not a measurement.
{"material": "amorphous La₅₆Sr₁₉Zr₁₇Ti₈ oxide", "nominal_atomic_percent": {"La": 22.13, "O": 60.47, "Sr": 7.51, "Ti": 3.16, "Zr": 6.72}, "how_its_cells_were_made": "The learned potential PET-MAD-S 1.6 cooled 6 melts of about 100 atoms (starting temperature 3400 to 4200 K) at 75 to 93 K/ps, with its pressure corrected to DFT's, to 45% of their starting temperature, and then to 300 K in a few ps. VASP, in r²SCAN+rVV10 without spin, then relaxed each glass's atoms and volume at 0 K. Springs kept the hot anions from pairing. So fast a quench leaves more disorder than a real glass has, and the composition may really crystallise or unmix.", "cell": "Number 1 of 6. One cell's values scatter about the glass's.", "atoms_in_the_cell": {"La": 22, "O": 60, "Sr": 7, "Ti": 3, "Zr": 7}, "structure": {"method": "A learned potential's quench, last relaxed in r²SCAN+rVV10 by our DFT code.", "cubic_cell_side_angstrom": 11.785, "positions_angstrom": {"La": [[0.92, 1.49, 4.39], [2.0, 5.83, 1.09], [6.08, 0.29, 0.33], [9.55, 0.81, 10.27], [4.33, 11.04, 9.33], [10.74, 7.56, 7.48], [9.76, 11.55, 6.04], [7.42, 3.52, 0.27], [9.44, 0.41, 2.3], [0.2, 9.41, 2.81], [1.63, 9.7, 6.36], [3.57, 11.13, 2.72], [7.07, 1.94, 8.04], [0.79, 1.19, 8.12], [2.06, 7.13, 9.33], [8.71, 8.64, 4.6], [6.58, 0.63, 4.13], [4.13, 3.88, 9.6], [0.04, 9.75, 10.64], [9.57, 3.68, 5.26], [5.44, 4.1, 3.8], [6.68, 5.83, 6.78]], "O": [[3.72, 7.54, 1.11], [2.39, 2.25, 6.02], [10.83, 10.7, 1.07], [8.37, 1.34, 0.47], [0.34, 0.13, 10.14], [1.26, 7.24, 2.91], [2.59, 1.55, 2.81], [4.78, 5.75, 5.32], [9.44, 9.31, 6.76], [7.01, 8.37, 10.93], [11.1, 2.7, 9.87], [4.56, 10.04, 0.45], [7.27, 10.55, 5.24], [0.01, 4.19, 3.63], [4.69, 1.74, 8.31], [5.43, 10.07, 7.62], [11.38, 1.89, 2.15], [11.26, 2.49, 6.31], [1.93, 10.16, 1.16], [3.68, 4.48, 2.32], [11.72, 4.56, 0.59], [5.64, 2.24, 5.64], [8.07, 2.75, 9.86], [5.57, 1.99, 2.4], [3.68, 8.28, 5.88], [8.06, 7.78, 2.38], [3.04, 9.22, 10.11], [8.79, 1.44, 4.5], [5.16, 3.03, 11.56], [10.03, 10.44, 3.83], [4.94, 9.28, 3.59], [3.5, 5.59, 7.86], [8.47, 5.48, 11.23], [0.12, 5.47, 9.2], [2.11, 3.03, 0.12], [1.56, 7.19, 7.04], [6.77, 7.96, 5.87], [8.46, 6.86, 8.48], [6.02, 5.42, 9.24], [11.61, 8.26, 5.14], [7.35, 10.91, 1.92], [3.73, 0.72, 0.52], [9.58, 10.14, 10.25], [2.54, 5.29, 10.65], [10.18, 6.51, 3.43], [7.69, 5.29, 4.52], [6.61, 5.13, 1.95], [2.79, 11.61, 7.58], [4.52, 11.51, 5.15], [6.54, 11.72, 9.9], [8.83, 0.45, 8.05], [1.65, 10.73, 3.98], [0.43, 9.01, 8.5], [8.12, 3.91, 7.07], [1.93, 3.09, 8.96], [0.26, 11.6, 6.26], [9.25, 3.93, 2.24], [10.91, 5.58, 6.12], [1.34, 7.82, 11.59], [2.09, 5.66, 5.05]], "Sr": [[3.66, 7.2, 3.55], [1.19, 0.77, 0.55], [8.78, 9.31, 0.56], [9.56, 4.45, 9.03], [5.94, 8.42, 1.47], [1.11, 4.33, 6.95], [7.78, 9.83, 8.61]], "Ti": [[3.17, 6.49, 6.31], [3.02, 9.0, 0.19], [11.06, 3.7, 2.05]], "Zr": [[5.47, 9.51, 5.65], [3.73, 2.62, 1.28], [3.99, 1.22, 6.47], [7.35, 6.62, 10.12], [0.14, 6.37, 4.44], [0.79, 3.94, 10.42], [8.34, 5.82, 2.71]]}}, "density": {"method": "The volume that VASP's r²SCAN+rVV10 gave after the learned potential's quench.", "known_error": "It was 4% from the measured density (root mean square) in 45 oxide glasses and dense films.", "g_per_cm3": 5.49}, "thermal_conductivity": {"method": "Calculated by the harmonic theory of Allen and Feldman, in r²SCAN+rVV10 without spin, by our plane-wave PAW DFT code. That relaxed the cell's atoms again at its volume, to 0.003 eV/Å, and found its force constants by perturbation theory, at 500 eV and Γ. They were interpolated to 4×4×4 wavevectors, with the long-ranged forces of the Born charges. A mode's diffusivity sums its couplings to the others by the heat flux, and we gave that sum's delta function a Gaussian's standard deviation of 0.85 meV, which is four spacings of the lower half of the modes. The modes have Bose–Einstein statistics, and the structure is frozen at every temperature. Anharmonicity, the long free paths of sound waves, any electrons' heat and a film's interfaces are left out.", "known_error": "It usually reads low, and it failed its check on films. For about 55 bulk oxide glasses at room temperature, it gave a median 0.8 of the measured value, and 0.65 to 1.1 for eight in ten. About a quarter of those were measured as diffusivities, which we multiplied by our own heat capacities. For 19 oxide and nitride films the median was 0.8 too, but that range was 0.5 to 1.6, and it predicted the changes between one laboratory's films no better than assuming none. In–Zn and In–Ga–Zn oxides read 0.45 to 0.75, and no oxide of Hf or Zr could be checked. Other temperatures are nearly unchecked, and the cold values can be much lower still, as Si₃N₄'s was at 100 K.", "at_300_k_w_per_m_k": 0.726, "along_x_y_and_z_at_300_k_w_per_m_k": [0.734, 0.701, 0.744], "by_temperature_w_per_m_k": {"100 K": 0.419, "150 K": 0.546, "200 K": 0.631, "250 K": 0.688, "300 K": 0.726, "400 K": 0.772, "500 K": 0.796, "600 K": 0.81}}, "dielectric_response": {"method": "Perturbation theory in r²SCAN+rVV10 by our DFT code, on a shifted 2×2×2 mesh, with the ions' part from the harmonic modes at Γ. One soft mode can dominate that part in a cell.", "known_error": "These weren't themselves checked against measurements. In 356 oxide cells both constants were a median 2% above those of a method in VASP, whose static constant erred by about 25% against measured oxides. That one was 1.6 to 1.8 times too high for five of nine films with much La or Zr, and only 0.4 to 0.6 of the four highest measured constants, those of Nb₂O₅, SrTa₂O₆, LaLuO₃ and a bismuth borate.", "electronic_dielectric_constant": 4.07, "static_dielectric_constant": 23.5, "mean_born_charges_e": {"La": 4.08, "O": -2.54, "Sr": 2.47, "Ti": 4.09, "Zr": 4.76}}, "run_times": ["r²SCAN+rVV10 relaxation, perturbation theory with a field and Allen–Feldman sums in our DFT code (99 atoms): 890 s on 16 vCPUs (AMD EPYC)."]}